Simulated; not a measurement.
{"formula": "BaO", "space_group": "P6_3/m", "property": "electric field gradients and quadrupole couplings", "method": {"name": "r²SCAN+rVV10", "program": "dft", "known_error": "In our tests on 74 crystals, 83 quadrupole couplings of various elements lay typically 10% from the measured ones, and within 25% four times in five, though small ones can be far off."}, "notes": ["The gradients are for atoms at rest. Vzz is the tensor's principal value of largest size. A coupling is the size of eQVzz/h, for the isotope's tabulated quadrupole moment Q (Stone, IAEA, INDC(NDS)-0833, 2021).", "The remaining notes are on the crystal's structure and ground state.", "The gap in r²SCAN+rVV10 is typically 20 to 30% too narrow, by our tests."], "structure": {"cell": {"a": 9.959, "c": 4.404}, "sites": [["Ba", "6h", 0.0792, 0.4036, 0.25], ["O", "6h", 0.0738, 0.6576, 0.25]], "relaxed_in": "r²SCAN+rVV10", "starting_structure": "a calculated one from the Alexandria database"}, "values": {"sites": {"Ba": {"Vzz_1e21_V_per_m2": 18.8, "asymmetry": 0.57, "isotope": "137Ba", "quadrupole_coupling_size_MHz": 107, "highest_NQR_line_MHz": 56.5}, "O": {"Vzz_1e21_V_per_m2": 1.87, "asymmetry": 0.27, "Vzz_axis": "at right angles to c", "isotope": "17O", "quadrupole_coupling_size_MHz": 1.16, "highest_NQR_line_MHz": 0.342}}}, "ground_state": {"method": "r²SCAN+rVV10", "program": "dft", "energy_above_hull_meV_per_atom": 211, "magnetic_order": "none"}, "notes_on_the_results": {"notes": ["By Löwdin's projections, O's p orbital along the axis of Vzz holds 1.65 electrons, and the two across it 1.67 each on average. These counts move charge from anions to cations, so they compare only between sites with like neighbours, and to about 0.03 electron. In our tests an imbalance of under 0.2 electron followed the gradient poorly.", "The remaining notes are on the crystal's structure and ground state.", "The crystal lies 211 meV per atom above another structure of this formula, a measured one (COD 9008599) in space group Fm-3m."]}, "run_times": {"this_property": ["r²SCAN+rVV10 single point with electric field gradients (12 atoms, 144 k-points): 39 s on 4 vCPUs (Intel Xeon).", "r²SCAN+rVV10 single point (12 atoms, 144 k-points): 49 s on 4 vCPUs (Intel Xeon).", "Together these used 5.9 vCPU-minutes."]}}